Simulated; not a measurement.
{"series": "On β-ZrF₄(100), one Zr atom takes one HCOO after another", "what_changes": "their number", "about": "These values are gathered from the members' own records, and the series may have further members that aren't given here. A pair of members is compared in the methods that have both. The methods disagree on it if two put it in opposite orders, each by more than any stated margin, and it's otherwise too close to tell if one is within that margin. Signs are counted likewise. A percentage is null where the mean size is within the margin. Agreement between methods doesn't show that they're right.", "quantities": [{"quantity": "the energy to take up the last ligand from its acid, in eV", "methods_and_checks": ["A model of a step in thermal atomic layer etching. Materials and reagents are varied systematically, so this pair needn't be a known or workable etch. Each value is the energy of its equation's right side less the left, so a large positive one is a very unfavourable step. What isn't in square brackets is a gas. Each gas is the one written molecule, though some would condense or form dimers, as those of Al and Ga do strongly. Plane-wave PAW DFT, with no zero-point terms. Learned potentials proposed the structures, r²SCAN+rVV10 converged them, and any other method is a single point on those. RPBE has no dispersion term, so can put a state that dispersion binds, as it does a large adsorbed molecule, far too high. This sort missed our check against the temperatures at which chlorosilanes and TiCl₄ begin to etch fluoride powders, which tests only an order. Over 17 cases, the energy of an atom's whole removal from one flat face in r²SCAN+rVV10 put 28 of 38 like pairs (74%) in the measured order, where the mark was 75% and chance gives 50%. Those cases rest on seven slabs, and no other ligand or sort of surface was tested. With two or more ligands on the atom, one search alone can miss a far lower form. "], "members": [{"member": "1", "note": "[surface] + HCOOH → [Zr with 1 HCOO] + HF.", "r²SCAN+rVV10": -0.51, "HSE06-D3(BJ)": -0.47, "rev-vdW-DF2": -0.33, "RPBE": 0.3, "ωB97M-V": -0.54}, {"member": "2", "note": "[Zr with 1 HCOO] + HCOOH → [Zr with 2 HCOO] + HF.", "r²SCAN+rVV10": -0.22, "HSE06-D3(BJ)": -0.18, "rev-vdW-DF2": -0.03, "RPBE": 0.58, "ωB97M-V": -0.27}, {"member": "3", "note": "[Zr with 2 HCOO] + HCOOH → [Zr with 3 HCOO] + HF.", "r²SCAN+rVV10": -0.3, "HSE06-D3(BJ)": -0.2, "rev-vdW-DF2": -0.19, "RPBE": 0.4, "ωB97M-V": -0.35}, {"member": "4", "note": "[Zr with 3 HCOO] + HCOOH → [Zr with 4 HCOO] + HF. By a learned potential, the surface with 4 HCOO on its Zr atom and 4 F fewer is metastable by about 1.4 eV.", "r²SCAN+rVV10": 0.59, "HSE06-D3(BJ)": 0.78, "rev-vdW-DF2": 0.69, "RPBE": 1.33, "ωB97M-V": 0.59}], "agreement": {"margin": 0.03, "all methods but RPBE": {"on_each_member's_sign": {"agree": 3, "disagree": 0, "too_close_to_tell": 1}, "on_each_pair's_order": {"agree": 5, "disagree": 0, "too_close_to_tell": 1}}, "all methods": {"on_each_member's_sign": {"agree": 1, "disagree": 3}, "on_each_pair's_order": {"agree": 5, "disagree": 0, "too_close_to_tell": 1}}, "HSE06-D3(BJ) against r²SCAN+rVV10": {"on_each_member's_sign": {"agree": 4, "disagree": 0}, "on_each_pair's_order": {"agree": 5, "disagree": 0, "too_close_to_tell": 1}, "mean_difference": 0.0925, "mean_absolute_difference_as_percent_of_the_mean_size": 22.8, "mean_absolute_difference_in_changes_between_members_as_percent_of_their_mean_size": 15.1}, "rev-vdW-DF2 against r²SCAN+rVV10": {"on_each_member's_sign": {"agree": 3, "disagree": 0, "too_close_to_tell": 1}, "on_each_pair's_order": {"agree": 6, "disagree": 0}, "mean_difference": 0.145, "mean_absolute_difference_as_percent_of_the_mean_size": 35.8, "mean_absolute_difference_in_changes_between_members_as_percent_of_their_mean_size": 10.1}, "ωB97M-V against r²SCAN+rVV10": {"on_each_member's_sign": {"agree": 4, "disagree": 0}, "on_each_pair's_order": {"agree": 6, "disagree": 0}, "mean_difference": -0.0325, "mean_absolute_difference_as_percent_of_the_mean_size": 8.0, "mean_absolute_difference_in_changes_between_members_as_percent_of_their_mean_size": 5.0}, "RPBE against r²SCAN+rVV10": {"on_each_member's_sign": {"agree": 1, "disagree": 3}, "on_each_pair's_order": {"agree": 6, "disagree": 0}, "mean_difference": 0.762, "mean_absolute_difference_as_percent_of_the_mean_size": 188.3, "mean_absolute_difference_in_changes_between_members_as_percent_of_their_mean_size": 11.5}}}, {"quantity": "the energy for the atom to leave with its ligands, in eV", "methods_and_checks": ["A model of a step in thermal atomic layer etching. Materials and reagents are varied systematically, so this pair needn't be a known or workable etch. Each value is the energy of its equation's right side less the left, so a large positive one is a very unfavourable step. What isn't in square brackets is a gas. Each gas is the one written molecule, though some would condense or form dimers, as those of Al and Ga do strongly. Plane-wave PAW DFT, with no zero-point terms. Learned potentials proposed the structures, r²SCAN+rVV10 converged them, and any other method is a single point on those. RPBE has no dispersion term, so can put a state that dispersion binds, as it does a large adsorbed molecule, far too high. This sort missed our check against the temperatures at which chlorosilanes and TiCl₄ begin to etch fluoride powders, which tests only an order. Over 17 cases, the energy of an atom's whole removal from one flat face in r²SCAN+rVV10 put 28 of 38 like pairs (74%) in the measured order, where the mark was 75% and chance gives 50%. Those cases rest on seven slabs, and no other ligand or sort of surface was tested. With two or more ligands on the atom, one search alone can miss a far lower form. "], "members": [{"member": "1", "note": "[Zr with 1 HCOO] → [vacancy] + ZrF₃(HCOO).", "r²SCAN+rVV10": 4.17, "HSE06-D3(BJ)": 3.8, "rev-vdW-DF2": 3.18, "RPBE": 0.79, "ωB97M-V": 4.23}, {"member": "2", "note": "[Zr with 2 HCOO] → [vacancy] + ZrF₂(HCOO)₂.", "r²SCAN+rVV10": 4.56, "HSE06-D3(BJ)": 4.18, "rev-vdW-DF2": 3.45, "RPBE": 0.65, "ωB97M-V": 4.64}, {"member": "3", "note": "[Zr with 3 HCOO] → [vacancy] + ZrF(HCOO)₃.", "r²SCAN+rVV10": 4.98, "HSE06-D3(BJ)": 4.55, "rev-vdW-DF2": 3.83, "RPBE": 0.67, "ωB97M-V": 5.1}, {"member": "4", "note": "[Zr with 4 HCOO] → [vacancy] + Zr(HCOO)₄. By a learned potential, the surface with 4 HCOO on its Zr atom and 4 F fewer is metastable by about 1.4 eV.", "r²SCAN+rVV10": 4.62, "HSE06-D3(BJ)": 4.05, "rev-vdW-DF2": 3.45, "RPBE": -0.11, "ωB97M-V": 4.74}], "agreement": {"margin": 0.03, "all methods but RPBE": {"on_each_member's_sign": {"agree": 4, "disagree": 0}, "on_each_pair's_order": {"agree": 5, "disagree": 1}}, "all methods": {"on_each_member's_sign": {"agree": 3, "disagree": 1}, "on_each_pair's_order": {"agree": 1, "disagree": 4, "too_close_to_tell": 1}}, "HSE06-D3(BJ) against r²SCAN+rVV10": {"on_each_member's_sign": {"agree": 4, "disagree": 0}, "on_each_pair's_order": {"agree": 5, "disagree": 1}, "mean_difference": -0.438, "mean_absolute_difference_as_percent_of_the_mean_size": 9.5, "mean_absolute_difference_in_changes_between_members_as_percent_of_their_mean_size": 26.1}, "rev-vdW-DF2 against r²SCAN+rVV10": {"on_each_member's_sign": {"agree": 4, "disagree": 0}, "on_each_pair's_order": {"agree": 5, "disagree": 0, "too_close_to_tell": 1}, "mean_difference": -1.1, "mean_absolute_difference_as_percent_of_the_mean_size": 24.1, "mean_absolute_difference_in_changes_between_members_as_percent_of_their_mean_size": 23.3}, "ωB97M-V against r²SCAN+rVV10": {"on_each_member's_sign": {"agree": 4, "disagree": 0}, "on_each_pair's_order": {"agree": 6, "disagree": 0}, "mean_difference": 0.095, "mean_absolute_difference_as_percent_of_the_mean_size": 2.1, "mean_absolute_difference_in_changes_between_members_as_percent_of_their_mean_size": 8.8}, "RPBE against r²SCAN+rVV10": {"on_each_member's_sign": {"agree": 3, "disagree": 1}, "on_each_pair's_order": {"agree": 1, "disagree": 4, "too_close_to_tell": 1}, "mean_difference": -4.08, "mean_absolute_difference_as_percent_of_the_mean_size": 89.1, "mean_absolute_difference_in_changes_between_members_as_percent_of_their_mean_size": 178.7}}}, {"quantity": "the energy of the whole removal from this site, in eV", "methods_and_checks": ["A model of a step in thermal atomic layer etching. Materials and reagents are varied systematically, so this pair needn't be a known or workable etch. Each value is the energy of its equation's right side less the left, so a large positive one is a very unfavourable step. What isn't in square brackets is a gas. Each gas is the one written molecule, though some would condense or form dimers, as those of Al and Ga do strongly. Plane-wave PAW DFT, with no zero-point terms. Learned potentials proposed the structures, r²SCAN+rVV10 converged them, and any other method is a single point on those. RPBE has no dispersion term, so can put a state that dispersion binds, as it does a large adsorbed molecule, far too high. This sort missed our check against the temperatures at which chlorosilanes and TiCl₄ begin to etch fluoride powders, which tests only an order. Over 17 cases, the energy of an atom's whole removal from one flat face in r²SCAN+rVV10 put 28 of 38 like pairs (74%) in the measured order, where the mark was 75% and chance gives 50%. Those cases rest on seven slabs, and no other ligand or sort of surface was tested. With two or more ligands on the atom, one search alone can miss a far lower form. "], "members": [{"member": "1", "note": "[surface] + HCOOH → [vacancy] + ZrF₃(HCOO) + HF.", "r²SCAN+rVV10": 3.66, "HSE06-D3(BJ)": 3.33, "rev-vdW-DF2": 2.85, "RPBE": 1.09, "ωB97M-V": 3.7}, {"member": "2", "note": "[surface] + 2 HCOOH → [vacancy] + ZrF₂(HCOO)₂ + 2 HF.", "r²SCAN+rVV10": 3.83, "HSE06-D3(BJ)": 3.53, "rev-vdW-DF2": 3.09, "RPBE": 1.53, "ωB97M-V": 3.83}, {"member": "3", "note": "[surface] + 3 HCOOH → [vacancy] + ZrF(HCOO)₃ + 3 HF.", "r²SCAN+rVV10": 3.94, "HSE06-D3(BJ)": 3.7, "rev-vdW-DF2": 3.29, "RPBE": 1.95, "ωB97M-V": 3.95}, {"member": "4", "note": "[surface] + 4 HCOOH → [vacancy] + Zr(HCOO)₄ + 4 HF.", "r²SCAN+rVV10": 4.18, "HSE06-D3(BJ)": 3.99, "rev-vdW-DF2": 3.6, "RPBE": 2.5, "ωB97M-V": 4.18}], "agreement": {"margin": 0.03, "all methods but RPBE": {"on_each_member's_sign": {"agree": 4, "disagree": 0}, "on_each_pair's_order": {"agree": 6, "disagree": 0}}, "all methods": {"on_each_member's_sign": {"agree": 4, "disagree": 0}, "on_each_pair's_order": {"agree": 6, "disagree": 0}}, "HSE06-D3(BJ) against r²SCAN+rVV10": {"on_each_member's_sign": {"agree": 4, "disagree": 0}, "on_each_pair's_order": {"agree": 6, "disagree": 0}, "mean_difference": -0.265, "mean_absolute_difference_as_percent_of_the_mean_size": 6.8, "mean_absolute_difference_in_changes_between_members_as_percent_of_their_mean_size": 28.7}, "rev-vdW-DF2 against r²SCAN+rVV10": {"on_each_member's_sign": {"agree": 4, "disagree": 0}, "on_each_pair's_order": {"agree": 6, "disagree": 0}, "mean_difference": -0.695, "mean_absolute_difference_as_percent_of_the_mean_size": 17.8, "mean_absolute_difference_in_changes_between_members_as_percent_of_their_mean_size": 46.7}, "ωB97M-V against r²SCAN+rVV10": {"on_each_member's_sign": {"agree": 4, "disagree": 0}, "on_each_pair's_order": {"agree": 6, "disagree": 0}, "mean_difference": 0.0125, "mean_absolute_difference_as_percent_of_the_mean_size": 0.3, "mean_absolute_difference_in_changes_between_members_as_percent_of_their_mean_size": 7.8}, "RPBE against r²SCAN+rVV10": {"on_each_member's_sign": {"agree": 4, "disagree": 0}, "on_each_pair's_order": {"agree": 6, "disagree": 0}, "mean_difference": -2.13, "mean_absolute_difference_as_percent_of_the_mean_size": 54.7, "mean_absolute_difference_in_changes_between_members_as_percent_of_their_mean_size": 178.4}}}, {"quantity": "the energy of the whole removal from the bulk crystal, in eV", "methods_and_checks": ["A model of a step in thermal atomic layer etching. Materials and reagents are varied systematically, so this pair needn't be a known or workable etch. Each value is the energy of its equation's right side less the left, so a large positive one is a very unfavourable step. What isn't in square brackets is a gas. Each gas is the one written molecule, though some would condense or form dimers, as those of Al and Ga do strongly. Plane-wave PAW DFT, with no zero-point terms. Learned potentials proposed the structures, r²SCAN+rVV10 converged them, and any other method is a single point on those. RPBE has no dispersion term, so can put a state that dispersion binds, as it does a large adsorbed molecule, far too high. This sort missed our check against the temperatures at which chlorosilanes and TiCl₄ begin to etch fluoride powders, which tests only an order. Over 17 cases, the energy of an atom's whole removal from one flat face in r²SCAN+rVV10 put 28 of 38 like pairs (74%) in the measured order, where the mark was 75% and chance gives 50%. Those cases rest on seven slabs, and no other ligand or sort of surface was tested. With two or more ligands on the atom, one search alone can miss a far lower form. "], "members": [{"member": "1", "note": "[Zr's share of the crystal] + HCOOH → ZrF₃(HCOO) + HF.", "r²SCAN+rVV10": 2.8, "HSE06-D3(BJ)": 2.52, "rev-vdW-DF2": 2.18, "RPBE": 0.81, "ωB97M-V": 2.83}, {"member": "2", "note": "[Zr's share of the crystal] + 2 HCOOH → ZrF₂(HCOO)₂ + 2 HF.", "r²SCAN+rVV10": 2.97, "HSE06-D3(BJ)": 2.72, "rev-vdW-DF2": 2.42, "RPBE": 1.25, "ωB97M-V": 2.96}, {"member": "3", "note": "[Zr's share of the crystal] + 3 HCOOH → ZrF(HCOO)₃ + 3 HF.", "r²SCAN+rVV10": 3.09, "HSE06-D3(BJ)": 2.89, "rev-vdW-DF2": 2.61, "RPBE": 1.67, "ωB97M-V": 3.08}, {"member": "4", "note": "[Zr's share of the crystal] + 4 HCOOH → Zr(HCOO)₄ + 4 HF.", "r²SCAN+rVV10": 3.32, "HSE06-D3(BJ)": 3.17, "rev-vdW-DF2": 2.93, "RPBE": 2.22, "ωB97M-V": 3.31}], "agreement": {"margin": 0.03, "all methods but RPBE": {"on_each_member's_sign": {"agree": 4, "disagree": 0}, "on_each_pair's_order": {"agree": 6, "disagree": 0}}, "all methods": {"on_each_member's_sign": {"agree": 4, "disagree": 0}, "on_each_pair's_order": {"agree": 6, "disagree": 0}}, "HSE06-D3(BJ) against r²SCAN+rVV10": {"on_each_member's_sign": {"agree": 4, "disagree": 0}, "on_each_pair's_order": {"agree": 6, "disagree": 0}, "mean_difference": -0.22, "mean_absolute_difference_as_percent_of_the_mean_size": 7.2, "mean_absolute_difference_in_changes_between_members_as_percent_of_their_mean_size": 26.2}, "rev-vdW-DF2 against r²SCAN+rVV10": {"on_each_member's_sign": {"agree": 4, "disagree": 0}, "on_each_pair's_order": {"agree": 6, "disagree": 0}, "mean_difference": -0.51, "mean_absolute_difference_as_percent_of_the_mean_size": 16.7, "mean_absolute_difference_in_changes_between_members_as_percent_of_their_mean_size": 45.2}, "ωB97M-V against r²SCAN+rVV10": {"on_each_member's_sign": {"agree": 4, "disagree": 0}, "on_each_pair's_order": {"agree": 6, "disagree": 0}, "mean_difference": 0.0, "mean_absolute_difference_as_percent_of_the_mean_size": 0.5, "mean_absolute_difference_in_changes_between_members_as_percent_of_their_mean_size": 7.1}, "RPBE against r²SCAN+rVV10": {"on_each_member's_sign": {"agree": 4, "disagree": 0}, "on_each_pair's_order": {"agree": 6, "disagree": 0}, "mean_difference": -1.56, "mean_absolute_difference_as_percent_of_the_mean_size": 51.1, "mean_absolute_difference_in_changes_between_members_as_percent_of_their_mean_size": 176.8}}}]}